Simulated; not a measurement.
{"conductor": "NiAl (CsCl type)", "boundary": "Σ3 (111)[1-10] symmetric tilt boundary", "disorientation_deg": 60.0, "guest": "Mo in place of Al", "series": ["The resistance that guests add to the Σ3 (111)[1-10] symmetric tilt boundary of NiAl (CsCl type)", "The resistance that Mo adds to conductors' grain boundaries"], "method": "Landauer transmission at zero bias between two semi-infinite perfect crystals, from plane-wave PAW DFT in our DFT code, in r²SCAN, PBEsol and LAK (the meta-GGA of Lebeda, Aschebrock and Kümmel), all on one structure. The junction's potential comes from a slab of 61 atoms, with about 15 Å or more of each crystal, k-points that span 38 Å or more, a Gaussian smearing of 0.1 eV and no search for lower electronic states. Each crystal's potential comes from a bulk run of its own. The plane waves fade out smoothly around 480 eV in r²SCAN, 360 eV in PBEsol and 570 eV in LAK. The conductance per area, G, is averaged over the electrons' energies at 300 K, with the atoms at rest, and is summed over 1,015 inequivalent k-points in r²SCAN, which the program refined. With G₁ and G₂ the perfect crystals' ballistic conductances, the specific resistance is 1/G − (1/G₁ + 1/G₂)/2, a formula that takes the arriving electrons' directions to be randomised. 1 fΩ m² is 10⁻¹⁵ Ω m². Those sizes and methods are of the cell with 7.04 guests per nm². The clean boundary has the same cutoffs, in its own repeat.", "structure_found_by": "The clean boundary is flat, ordered and at 0 K. 665 trials on interatomic potentials, ranked by the learned potential PET-MAD, proposed its forms, at the crystal's own composition. r²SCAN relaxed the best in a periodic bicrystal, whose boundaries are about 14 Å apart, and this is the lowest that ended soundly, or the simplest that ties with it. It was then set between two perfect crystals at r²SCAN's lattice, which were held at the offset of that bicrystal's grains, and r²SCAN relaxed the 21 Å between them again, in a slab with about 7 Å or more of each. At 1.76 guests per nm², a learned potential proposed the guest's sites, r²SCAN relaxed 4 of them, and the lowest sound one was taken. Each denser cell starts from that site in a smaller repeat, with no new search, so it needn't be the lowest form at its coverage, and whether it would form wasn't calculated. Every cell was relaxed as a bicrystal with guests at one of its two boundaries, whose grains could part and slide, and then between perfect crystals as the clean one was. The guests are an ordered array, and not a random one. The dilute guest had no moment over 0.1 μB, so no cell has spin.", "tests": "On 15 ordered grain boundaries in 11 conductors, 25 Å of each crystal in the slab changed the resistance by at most 0.5%. Relaxing a region about 10 Å thicker around each of those boundaries changed its resistance by at most 2%. As a second code, SIESTA with TBtrans repeated 200 of our smaller ordered boundaries in PBEsol, on the same structures and by the same formula. Of those, 95 had a guest, and 183 were drawn at random. It gave no result on 2 more. Our DFT code's whole resistance differed from SIESTA's by a median 1.3%, and by at most 20%. In seven null tests, in which the guest was the host's own atom in a shaken supercell, the resistance came within 1.5% of the clean boundary's, and our margin for a real change is twice that. Without the refined run, what the guests add in the main method moved by a median 0.2% of the clean boundary's resistance, and by at most 3%, in 51 cells of 19 cases. A null test at copper's coherent twin was then 3.6% off, so without that run the margin is 7% at a boundary that reflects under a tenth.", "lab_check": "We found no usable measurement of what a known amount of an impurity adds to a boundary's resistance. On elemental metals' clean boundaries this method missed its lab check, as in earlier studies, since real polycrystals resisted up to several times as much.", "the_dilute_site": {"about": "In r²SCAN, PBEsol and RPBE, on r²SCAN's structures, scaled to each method's lattice, at a fixed length and at 0 K. A negative energy favours the boundary over the guest's lowest such site in the bulk. In 20 tests, twice the area moved such an energy by about 0.04 eV on average (3 to 6% of the mean size), and by 0.2 eV at most. The lab check above isn't of these energies.", "sort": "in place of Al", "distance_from_the_boundary's_plane_A": 0.0, "segregation_energy_eV": {"r²SCAN": -0.8, "PBEsol": -0.74, "RPBE": -0.64}}, "by_coverage": [{"guests_per_nm2": 1.76, "guests'_spacing_along_their_rows_and_between_those_A": [8.1, 7.0], "doubts": ["Some of these results are doubtful; see the notes after them."], "results": {"r²SCAN": {"specific_resistance_fOhm_m2": 1.31, "conductance_per_fOhm_m2": 0.448, "perfect_crystal's_ballistic_conductance_per_fOhm_m2": 1.08, "percent_of_channels_reflected": 58.5, "program's_estimate_of_the_k_sum's_error_in_the_conductance_percent": 0.8}, "PBEsol": {"specific_resistance_fOhm_m2": 1.31, "conductance_per_fOhm_m2": 0.4483, "perfect_crystal's_ballistic_conductance_per_fOhm_m2": 1.08, "percent_of_channels_reflected": 58.6, "program's_estimate_of_the_k_sum's_error_in_the_conductance_percent": 0.8}, "LAK": {"specific_resistance_fOhm_m2": 1.31, "conductance_per_fOhm_m2": 0.4474, "perfect_crystal's_ballistic_conductance_per_fOhm_m2": 1.08, "percent_of_channels_reflected": 58.5, "program's_estimate_of_the_k_sum's_error_in_the_conductance_percent": 0.6}}, "clean_boundary's_specific_resistance_fOhm_m2": {"r²SCAN": 0.7, "PBEsol": 0.679, "LAK": 0.718}, "added_resistance_fOhm_m2": {"r²SCAN": 0.607, "PBEsol": 0.629, "LAK": 0.59}, "added_as_percent_of_the_clean": {"r²SCAN": 87, "PBEsol": 93, "LAK": 82}, "agreement": "All 3 methods with a value have it raise the resistance, by 82% to 93%.", "in_r²SCAN": {"guest's_neighbours_within_1.25_times_its_shortest_bonds_A": {"Ni": [2.59, 2.59, 2.59, 2.59, 2.59, 2.59, 2.61, 2.61], "Al": [2.94, 2.94, 2.94, 2.94, 2.94, 2.94]}, "widening_over_the_clean_boundary_A": 0.03, "grains'_slide_from_the_start_A": 0.0, "largest_change_in_a_distance_under_3.5_A_from_the_start_A": 0.01, "guest's_Bader_charge_e": 0.56}, "notes_on_the_results": {"doubts": ["In r²SCAN and PBEsol and LAK this cell or the clean one lacks the second, refined self-consistent run, so their difference is less sure."]}}, {"guests_per_nm2": 3.52, "guests'_spacing_along_their_rows_and_between_those_A": [4.0, 7.0], "doubts": ["Some of these results are doubtful; see the notes after them."], "results": {"r²SCAN": {"specific_resistance_fOhm_m2": 1.1, "conductance_per_fOhm_m2": 0.4934, "perfect_crystal's_ballistic_conductance_per_fOhm_m2": 1.08, "percent_of_channels_reflected": 54.3, "program's_estimate_of_the_k_sum's_error_in_the_conductance_percent": 0.6}, "PBEsol": {"specific_resistance_fOhm_m2": 1.08, "conductance_per_fOhm_m2": 0.499, "perfect_crystal's_ballistic_conductance_per_fOhm_m2": 1.08, "percent_of_channels_reflected": 54.0, "program's_estimate_of_the_k_sum's_error_in_the_conductance_percent": 0.6}, "LAK": {"specific_resistance_fOhm_m2": 1.14, "conductance_per_fOhm_m2": 0.4838, "perfect_crystal's_ballistic_conductance_per_fOhm_m2": 1.08, "percent_of_channels_reflected": 55.1, "program's_estimate_of_the_k_sum's_error_in_the_conductance_percent": 0.7}}, "clean_boundary's_specific_resistance_fOhm_m2": {"r²SCAN": 0.7, "PBEsol": 0.679, "LAK": 0.718}, "added_resistance_fOhm_m2": {"r²SCAN": 0.402, "PBEsol": 0.402, "LAK": 0.422}, "added_as_percent_of_the_clean": {"r²SCAN": 57, "PBEsol": 59, "LAK": 59}, "agreement": "All 3 methods with a value have it raise the resistance, by 57% to 59%.", "in_r²SCAN": {"guest's_neighbours_within_1.25_times_its_shortest_bonds_A": {"Ni": [2.58, 2.58, 2.6, 2.6, 2.6, 2.6, 2.63, 2.63], "Al": [2.92, 2.92, 2.94, 2.94, 2.94, 2.94]}, "widening_over_the_clean_boundary_A": 0.06, "grains'_slide_from_the_start_A": 0.0, "largest_change_in_a_distance_under_3.5_A_from_the_start_A": 0.06, "guest's_Bader_charge_e": 0.57}, "notes_on_the_results": {"doubts": ["In r²SCAN and PBEsol and LAK this cell or the clean one lacks the second, refined self-consistent run, so their difference is less sure."]}}, {"guests_per_nm2": 7.04, "guests'_spacing_along_their_rows_and_between_those_A": [4.0, 3.5], "doubts": ["Some of these results are doubtful; see the notes after them."], "results": {"r²SCAN": {"specific_resistance_fOhm_m2": 1.5, "conductance_per_fOhm_m2": 0.4114, "perfect_crystal's_ballistic_conductance_per_fOhm_m2": 1.08, "percent_of_channels_reflected": 61.8, "program's_estimate_of_the_k_sum's_error_in_the_conductance_percent": 0.8}, "PBEsol": {"specific_resistance_fOhm_m2": 1.46, "conductance_per_fOhm_m2": 0.419, "perfect_crystal's_ballistic_conductance_per_fOhm_m2": 1.08, "percent_of_channels_reflected": 61.3, "program's_estimate_of_the_k_sum's_error_in_the_conductance_percent": 0.8}, "LAK": {"specific_resistance_fOhm_m2": 1.55, "conductance_per_fOhm_m2": 0.4027, "perfect_crystal's_ballistic_conductance_per_fOhm_m2": 1.08, "percent_of_channels_reflected": 62.6, "program's_estimate_of_the_k_sum's_error_in_the_conductance_percent": 0.7}}, "clean_boundary's_specific_resistance_fOhm_m2": {"r²SCAN": 0.7, "PBEsol": 0.679, "LAK": 0.718}, "added_resistance_fOhm_m2": {"r²SCAN": 0.804, "PBEsol": 0.783, "LAK": 0.837}, "added_as_percent_of_the_clean": {"r²SCAN": 115, "PBEsol": 115, "LAK": 117}, "agreement": "All 3 methods with a value have it raise the resistance, by 115% to 117%.", "in_r²SCAN": {"guest's_neighbours_within_1.25_times_its_shortest_bonds_A": {"Ni": [2.62, 2.62, 2.62, 2.62, 2.62, 2.62, 2.64, 2.64], "Al": [2.92, 2.92, 2.92, 2.92, 2.92, 2.92]}, "widening_over_the_clean_boundary_A": 0.1, "grains'_slide_from_the_start_A": 0.01, "largest_change_in_a_distance_under_3.5_A_from_the_start_A": 0.11, "guest's_Bader_charge_e": 0.56}, "notes_on_the_results": {"doubts": ["In r²SCAN and PBEsol and LAK this cell or the clean one lacks the second, refined self-consistent run, so their difference is less sure."]}}], "the_boundary": {"about": "In r²SCAN, for the clean boundary in the periodic bicrystal. A bond joins unlike atoms within 3.1 Å. An atom is disturbed if its neighbours lie, as a root mean square, over a tenth of the shortest bond from their places in either grain.", "lattice_constants_A": [2.864, 2.864, 2.864], "energy_J_m2": 0.834, "excess_volume_A3_per_A2": 0.34, "repeat's_area_A2": 14.2, "the_boundary's_plane_is": "a mirror", "disturbed_atoms_per_nm2": 35.2, "net_bonds_missing_per_nm2": 14.1, "shortest_distances_A": {"bicrystal": {"Al–Al": 2.83, "Al–Ni": 2.34, "Ni–Ni": 2.36}, "bulk": {"Al–Al": 2.86, "Al–Ni": 2.48, "Ni–Ni": 2.86}}}, "structure_at_7.04_guests_per_nm2": {"guest's_place_among_the_atoms_between_counted_from_0": 12, "repeat_in_the_plane_A": [[4.05, 0.0, 0.0], [2.025, 3.5074, 0.0]], "lower_crystal": {"fills_the_heights_below_A": 3.066, "vectors_A": [[-2.025, 3.5074, 0.0], [-4.05, 0.0, 0.0], [-2.025, 1.1691, 1.6534]], "atoms_A": [["Ni", 3.041, 1.758, 4.306], ["Al", 3.041, 1.758, 6.786]]}, "atoms_between_A": [["Al", 5.066, 2.927, 3.477], ["Ni", 3.041, 1.758, 4.31], ["Al", 1.016, 0.589, 5.13], ["Ni", 5.066, 2.927, 5.958], ["Al", 3.041, 1.758, 6.792], ["Ni", 1.016, 0.589, 7.594], ["Al", 5.066, 2.927, 8.454], ["Ni", 3.041, 1.758, 9.27], ["Al", 1.016, 0.589, 10.064], ["Ni", 5.066, 2.927, 10.975], ["Al", 3.041, 1.758, 11.868], ["Ni", 1.016, 0.589, 12.433], ["Mo", 5.066, 2.927, 13.616], ["Ni", 1.016, 0.588, 14.8], ["Al", 3.041, 1.758, 15.365], ["Ni", 5.066, 2.927, 16.258], ["Al", 1.016, 0.589, 17.169], ["Ni", 3.041, 1.758, 17.962], ["Al", 5.066, 2.927, 18.779], ["Ni", 1.016, 0.589, 19.638], ["Al", 3.041, 1.758, 20.441], ["Ni", 5.066, 2.927, 21.275], ["Al", 1.016, 0.589, 22.103], ["Ni", 3.041, 1.758, 22.923], ["Al", 5.066, 2.927, 23.756]], "upper_crystal": {"fills_the_heights_above_A": 24.167, "vectors_A": [[2.025, -3.5074, 0.0], [4.05, 0.0, 0.0], [2.025, -1.1691, 1.6534]], "atoms_A": [["Ni", 3.041, 1.758, 17.967], ["Al", 3.041, 1.758, 20.447]]}}, "run_times": ["r²SCAN relaxation between two leads, in our DFT code, 2 runs (41 atoms): 14 to 82 s each on 16 vCPUs (AMD EPYC).", "r²SCAN relaxation of a bicrystal and its third vector, in our DFT code, 2 runs (128 atoms): 12 to 152 s each on 32 vCPUs (AMD EPYC, Intel Xeon).", "r²SCAN relaxation between two leads, in our DFT code, 2 runs (82 to 164 atoms): 114 to 119 s each on 32 vCPUs (AMD EPYC, Intel Xeon).", "r²SCAN transmission in our DFT code, 2 runs (122 to 244 atoms): 883 to 2,424 s each on 32 vCPUs (AMD EPYC, Intel Xeon).", "PBEsol transmission in our DFT code, 2 runs (122 to 244 atoms): 2,665 to 3,377 s each on 32 vCPUs (Intel Xeon).", "LAK transmission in our DFT code, 2 runs (122 to 244 atoms): 2,920 to 17,239 s each on 32 vCPUs (Intel Xeon).", "r²SCAN transmission in our DFT code, 2 runs (61 atoms): 159 to 3,836 s each on 16 vCPUs (Intel Xeon, Intel Xeon 6975P-C).", "PBEsol transmission in our DFT code, 2 runs (61 atoms): 201 to 472 s each on 16 vCPUs (AMD EPYC, Intel Xeon).", "LAK transmission in our DFT code, 2 runs (61 atoms): 148 to 1,756 s each on 16 vCPUs (AMD EPYC, Intel Xeon).", "r²SCAN relaxation of a bicrystal and its third vector, in our DFT code, 4 runs (32 to 64 atoms): 16 to 107 s each on 16 vCPUs (AMD EPYC, Intel Xeon)."]}